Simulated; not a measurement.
{"formula": "K2BaThSe4", "space_group": "P2/m", "property": "spin–orbit splittings at the band edges", "method": {"name": "r²SCAN with spin–orbit coupling", "program": "dft", "known_error": "In our tests on 11 semiconductors with no atom heavier than tellurium, r²SCAN's split-off energies were typically 5% under the measured ones (in Carrier and Wei, arXiv:cond-mat/0403409), while its gaps are usually too narrow, and its spin splittings have had only one test against measurement (Sakano et al., arXiv:1205.3005)."}, "notes": ["The bands, and so the gap, were made self-consistent with spin–orbit coupling, with no atom moved.", "The crystal has an inversion, which with time reversal keeps every level twofold, so no band's spins are split.", "The remaining notes are on the crystal's structure and ground state.", "The gap in r²SCAN+rVV10 is typically 20 to 30% too narrow, by our tests."], "values": {"r²SCAN_gap_without_the_coupling_eV": 2.35, "r²SCAN_gap_with_the_coupling_eV": 2.27, "valence_top_at": "Γ", "conduction_bottom_at": "Γ", "valence_spin_splitting_meV": 0, "valence_spin_splitting_coefficient_α_eV_Å": 0, "conduction_spin_splitting_meV": 0, "conduction_spin_splitting_coefficient_α_eV_Å": 0}, "structure": {"cell": {"a": 7.912, "b": 4.468, "c": 7.948, "beta": 108.8}, "sites": [["K", "1a", 0, 0, 0], ["K", "1e", 0.5, 0.5, 0], ["Ba", "1f", 0, 0.5, 0.5], ["Th", "1g", 0.5, 0, 0.5], ["Se", "2m", 0.2729, 0, 0.7201], ["Se", "2n", 0.2849, 0.5, 0.2857]], "relaxed_in": "r²SCAN+rVV10", "starting_structure": "a calculated one from the Alexandria database"}, "ground_state": {"method": "r²SCAN+rVV10", "program": "dft", "energy_above_hull_meV_per_atom": 29, "magnetic_order": "none"}, "notes_on_the_results": {"notes": ["Without the coupling, neither edge is a threefold level that lies clear of the other bands, so no split-off energy is given."]}, "run_times": {"this_property": ["r²SCAN single point, 2 runs (8 atoms): 9 s (32 k-points) and 26 s (144 k-points) on 4 vCPUs (Intel Xeon).", "r²SCAN single point with band energies, 2 runs (8 atoms, 32 k-points): 9 s (bands at 10 k-points) and 21 s (bands at 94 k-points) on 4 vCPUs (Intel Xeon).", "r²SCAN+SOC single point with band energies (8 atoms, 32 k-points, with a search for the band edges over many further k-points): 12 s on 16 vCPUs (Intel Xeon).", "Together these used 7.5 vCPU-minutes."]}}